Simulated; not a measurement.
{"formula": "Zr5IrCu4", "space_group": "P4/mmm", "property": "magnetic ground state among collinear orders", "method": {"name": "r²SCAN", "program": "dft", "known_error": "On metals with no moment on V to Ni or in an f shell in our tests, it told rightly whether a magnet has a net moment or is an antiferromagnet in 4 of 7, gave moments to 7 of 18 that have no magnetic order, and made weak magnets' moments several times too large. Its competing phases and elements may have used any of our builds. Put on one zero, their energies agreed within 0.13 meV per atom in nine of ten, but about one magnetic run in fifty ended in another state."}, "notes": ["The moments are spins alone, and a site's is that within a sphere whose radius is about 0.4 of its atom's shortest bond.", "A label such as Zr1 counts that element's sites, in the structure's order.", "The values with spin–orbit coupling rest on a further run, with no atom moved and the spins started along c. All the others leave it out.", "r²SCAN can give a metal moments that are too large, or that the real one lacks, and can choose the wrong order."], "caution": "Some of these results are doubtful; see the notes after them.", "structure": {"cell": {"a": 3.293, "c": 16.089}, "sites": [["Zr", "1a", 0, 0, 0], ["Zr", "2g", 0, 0, 0.2004], ["Zr", "2g", 0, 0, 0.3996], ["Ir", "1d", 0.5, 0.5, 0.5], ["Cu", "2h", 0.5, 0.5, 0.0993], ["Cu", "2h", 0.5, 0.5, 0.3002]], "relaxed_in": "r²SCAN", "starting_structure": "a calculated one from the Alexandria database"}, "values": {"magnetic_order": "antiferromagnetic", "kind_of_order_is_decided_in_this_method": false, "net_moment_μB_per_formula_unit": 0.0, "site_moments_μB": {"Zr1": [0.39, -0.39], "Zr2": [0.37, -0.37], "Zr3": [0.07, -0.07], "Cu1": [0.1, -0.1], "Cu2": [0.06, -0.06]}, "with_spin_orbit": {"sizes_of_spin_moments_μB": {"Zr": {"from": 0.06, "to": 0.41}}}, "without_it_on_the_same_k_points": {"sizes_of_spin_moments_μB": {"Zr": {"from": 0.06, "to": 0.41}}}, "list_of_orders": [{"order": "the ground state's order (spins opposed in none of the Zr1–Zr2 pairs at 3.24 Å, none of the Zr1–Zr1 pairs at 3.29 Å and all of the Zr2–Zr2 pairs at 9.67 Å)", "energy_meV_per_magnetic_atom": -0.9}, {"order": "parallel spins", "energy_meV_per_magnetic_atom": 0}, {"order": "spins opposed in half of the Zr1–Zr2 pairs at 3.24 Å, none of the Zr1–Zr1 pairs at 3.29 Å and all of the Zr2–Zr2 pairs at 9.67 Å", "energy_meV_per_magnetic_atom": 14.3}]}, "ground_state": {"method": "r²SCAN", "program": "dft", "energy_above_hull_meV_per_atom": 80}, "notes_on_the_results": {"notes": ["By their coarse meshes of k-points, the list's energies can be several meV off.", "The magnetic order is undecided, since the lowest states are too close to rank with confidence. One of them has a net moment of 2.4 μB per formula unit, and the values are for another. Spins are parallel out to 9.32 Å, and opposed in all of the Zr2–Zr2 pairs at 9.64 Å and in none at 9.79 Å. The spins form (001) layers 3.2 to 9.6 Å apart, three up and three down.", "This is the lowest state found from 15 collinear starts. The list's distances and energies, per magnetic atom, are from rougher runs with fewer k-points, on the structure relaxed from parallel spins. With the two compared states relaxed and with the full k-points, this state lies 1.0 meV per magnetic atom below parallel spins. The list leaves out further states, from +18.9 up. The atoms that count as magnetic here are 3/5 of the Zr."]}}